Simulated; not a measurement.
{"formula": "Ca2Pd4Ga3Sn", "space_group": "P-4m2", "property": "plasma frequency and Fermi velocity", "method": {"name": "r²SCAN", "program": "The DFT code and BoltzTraP2 26.3.1", "known_error": "In our tests on 28 metals, its plasma frequencies missed the measured ones by 13% in the median and were mostly too high, most of all in the magnets Fe and FeSn, at 1.7 and 2.6 times the measured."}, "notes": ["BoltzTraP2 interpolated the bands from 660 irreducible k-points. The sums over the Fermi surface are at 300 K, without spin–orbit coupling. The plasma frequency is Drude's, unscreened. All electrons are taken to have one mean free path λ, which isn't calculated. Correlations that make electrons heavier are left out."], "structure": {"cell": {"a": 4.327, "c": 10.49}, "sites": [["Ca", "2g", 0, 0.5, 0.2421], ["Pd", "1a", 0, 0, 0], ["Pd", "1b", 0.5, 0.5, 0], ["Pd", "2g", 0, 0.5, 0.6451], ["Ga", "1c", 0.5, 0.5, 0.5], ["Ga", "2g", 0, 0.5, 0.8793], ["Sn", "1d", 0, 0, 0.5]], "relaxed_in": "r²SCAN", "starting_structure": "a calculated one from the Alexandria database"}, "values": {"plasma_frequency_eV": 4.77, "rms_fermi_velocity_1e5_m_per_s": 6.08, "resistivity_times_mean_free_path_1e-16_ohm_m2": 14.0, "lowest_plasma_frequency_eV": 3.88, "highest_plasma_frequency_eV": 5.16, "resistivity_times_mean_free_path_along_best_axis_1e-16_ohm_m2": 11.6, "resistivity_times_mean_free_path_along_worst_axis_1e-16_ohm_m2": 24.1}, "ground_state": {"method": "r²SCAN", "program": "dft", "energy_above_hull_meV_per_atom": 39, "magnetic_order": "none"}, "notes_on_the_results": {"notes": ["The plasma frequency is 5.16 eV in the ab plane and 3.88 along c, with a root mean square of 4.77. On their own k-mesh, these sums have 0.46 states per eV and atom at the Fermi level.", "The resistivity times λ is 11.6 × 10⁻¹⁶ Ω m² in the ab plane and 24.1 along c, with a harmonic mean of 14.0."]}, "run_times": {"this_property": ["r²SCAN single point with band energies (10 atoms, 256 k-points, bands at 50 k-points): 33 s on 4 vCPUs (AMD EPYC).", "r²SCAN single point with band energies, 6 runs (10 atoms, 256 k-points): from 11 s (bands at 252 k-points) to 37 s (bands at 320 k-points) on 16 vCPUs (AMD EPYC), summing to 2.9 min.", "BoltzTraP2, band interpolation and Boltzmann transport, 4 runs (10 atoms, 10 bands): from 7 s (50 irreducible k-points) to 12 s (660 irreducible k-points) on 4 vCPUs (Intel Xeon), summing to 34 s.", "Together these used 50 vCPU-minutes."]}}